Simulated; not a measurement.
{"formula": "Eu3Mg5Ge5", "space_group": "Pnma", "property": "electric field gradients and quadrupole couplings", "method": {"name": "r²SCAN", "program": "dft", "known_error": "In our tests on 74 crystals, none a known magnet or with a U, 83 quadrupole couplings lay typically 10% from the measured ones, but small ones can be far off, and in four salts with nearly degenerate d orbitals Fe's Mössbauer splittings were mostly 1.6 to 3 times too large."}, "notes": ["The gradients are for atoms at rest. Vzz is the tensor's principal value of largest size. A coupling is the size of eQVzz/h, for the isotope's tabulated quadrupole moment Q (Stone, IAEA, INDC(NDS)-0833, 2021). A site's number counts its element's sites in the structure's order.", "Spin–orbit coupling is left out, which can move the gradients at and beside Eu. In our tests it moved some heavy elements' by next to nothing, and Bi's in Bi₂Se₃ by over half.", "We haven't compared a gradient at Eu with measurement, so the known error doesn't cover it.", "The gradients are those of the magnetic state, whose order, uneven filling of the orbitals or slight distortion can give a site a gradient or an asymmetry that the structure's symmetry forbids. Where it makes a site's atoms differ, the largest is given. An NQR line leaves out the hyperfine field of that order, which would split it.", "The remaining notes are on the crystal's structure and ground state.", "r²SCAN puts Eu's filled 4f levels too high, which narrows the gap of a compound of divalent Eu or closes it, and its volume can be 5% too small.", "r²SCAN can choose the wrong magnetic order in a metal."], "caution": "Some of these results are doubtful; see the notes after them.", "structure": {"cell": {"a": 14.447, "b": 4.484, "c": 18.326}, "sites": [["Eu", "4c", 0.0884, 0.25, 0.1546], ["Eu", "4c", 0.2907, 0.25, 0.9901], ["Eu", "4c", 0.3643, 0.25, 0.1924], ["Mg", "4c", 0.0237, 0.25, 0.439], ["Mg", "4c", 0.0531, 0.25, 0.9566], ["Mg", "4c", 0.2647, 0.25, 0.7757], ["Mg", "4c", 0.3363, 0.25, 0.372], ["Mg", "4c", 0.4623, 0.25, 0.8114], ["Ge", "4c", 0.0788, 0.25, 0.8098], ["Ge", "4c", 0.0873, 0.25, 0.5758], ["Ge", "4c", 0.1503, 0.25, 0.3278], ["Ge", "4c", 0.2558, 0.25, 0.6219], ["Ge", "4c", 0.3685, 0.25, 0.5176]], "relaxed_in": "r²SCAN", "starting_structure": "a calculated one from the Materials Project"}, "values": {"sites": {"Eu1": {"Vzz_1e21_V_per_m2": -4.46, "asymmetry": 0.37, "isotope": "151Eu", "quadrupole_coupling_size_MHz": 97.3, "highest_NQR_line_MHz": 28.4}, "Eu2": {"Vzz_1e21_V_per_m2": 5.39, "asymmetry": 0.56, "isotope": "151Eu", "quadrupole_coupling_size_MHz": 118, "highest_NQR_line_MHz": 33.4}, "Eu3": {"Vzz_1e21_V_per_m2": 12.9, "asymmetry": 0.02, "isotope": "151Eu", "quadrupole_coupling_size_MHz": 281, "highest_NQR_line_MHz": 84.2}, "Mg1": {"Vzz_1e21_V_per_m2": -0.6, "asymmetry": 0.87, "Vzz_axis": "at 15° to its shortest bond (to Ge)", "isotope": "25Mg", "quadrupole_coupling_size_MHz": 2.87, "highest_NQR_line_MHz": 0.775}, "Mg2": {"Vzz_1e21_V_per_m2": 0.48, "asymmetry": 0.59, "Vzz_axis": "along b", "isotope": "25Mg", "quadrupole_coupling_size_MHz": 2.29, "highest_NQR_line_MHz": 0.648}, "Mg3": {"Vzz_1e21_V_per_m2": 0.82, "asymmetry": 0.66, "Vzz_axis": "towards a neighbouring Ge", "isotope": "25Mg", "quadrupole_coupling_size_MHz": 3.96, "highest_NQR_line_MHz": 1.11}, "Mg4": {"Vzz_1e21_V_per_m2": -0.42, "asymmetry": 0.71, "Vzz_axis": "at 23° to its shortest bond (to Ge)", "isotope": "25Mg", "quadrupole_coupling_size_MHz": 2.0, "highest_NQR_line_MHz": 0.554}, "Mg5": {"Vzz_1e21_V_per_m2": -0.47, "asymmetry": 0.05, "Vzz_axis": "towards a neighbouring Mg", "isotope": "25Mg", "quadrupole_coupling_size_MHz": 2.26, "highest_NQR_line_MHz": 0.679}, "Ge1": {"Vzz_1e21_V_per_m2": 4.9, "asymmetry": 0.13, "isotope": "73Ge", "quadrupole_coupling_size_MHz": 23.2, "highest_NQR_line_MHz": 3.86}, "Ge2": {"Vzz_1e21_V_per_m2": 10.7, "asymmetry": 0.14, "isotope": "73Ge", "quadrupole_coupling_size_MHz": 50.6, "highest_NQR_line_MHz": 8.42}, "Ge3": {"Vzz_1e21_V_per_m2": 2.39, "asymmetry": 0.18, "isotope": "73Ge", "quadrupole_coupling_size_MHz": 11.3, "highest_NQR_line_MHz": 1.88}, "Ge4": {"Vzz_1e21_V_per_m2": -14.8, "asymmetry": 0.47, "isotope": "73Ge", "quadrupole_coupling_size_MHz": 70.1, "highest_NQR_line_MHz": 11.5}, "Ge5": {"Vzz_1e21_V_per_m2": 8.97, "asymmetry": 0.27, "isotope": "73Ge", "quadrupole_coupling_size_MHz": 42.5, "highest_NQR_line_MHz": 7.05}}}, "ground_state": {"method": "r²SCAN", "program": "dft", "energy_above_hull_meV_per_atom": 0, "magnetic_order": "ferromagnetic"}, "notes_on_the_results": {"notes": ["At Eu1, Eu2, Eu3, Ge1, Ge2, Ge3, Ge4 and Ge5, a coarser mesh of k-points may change the gradient by up to a quarter, or by 0.04 × 10²¹ V/m² where it is small.", "Where the asymmetry is near 1, Vzz's sign and axis say little."]}, "run_times": {"this_property": ["r²SCAN single point with electric field gradients, 2 runs (52 atoms, spin-polarised): 16 min (108 k-points) and 22 min (60 k-points) on 16 vCPUs (Intel Xeon)."]}}